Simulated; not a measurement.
{"material": "amorphous Si₄₃N₃₁H₂₆ at 2.597 g/cm³", "family": "covalent amorphous films", "design": {"base": "Si", "second": "N", "second_percent": 31, "third": "H", "third_percent": 26, "fourth": null, "fourth_percent": 0, "packing": 102}, "nominal_atomic_percent": {"H": 26.0, "N": 31.0, "Si": 43.0}, "method": "One cell of this glass, which learned potentials quenched from the melt and DFT then relaxed. One cell's values scatter about the glass's. Springs hindered gas molecules from forming while it was hot, and where there is Si they also hinder any O from bonding to C or H. The density is an input. So fast a quench leaves far more dangling bonds than a real film has, and the composition may really crystallise or unmix. VASP then calculated the cells in r²SCAN+rVV10 at one k-point, without spin. A cell counts as relaxed if no force is over 0.15 eV/Å. A learned potential proposes how the ions follow a strain or a field, and directions in which it slides are pinned. That can leave one cell's modulus a fifth too high. The moduli are Voigt's averages, an upper bound. Neighbours are counted within 0.4 Å of the sum of their covalent radii but not across four-membered rings, and their means are over the atoms other than hydrogen. The mean bond length averages each kind of bond's median, and leaves out bonds to hydrogen. The formation energy is from the elements' crystals and molecules, whose runs had their own cutoff and k-meshes, with no correction. The electrons' responses are plain r²SCAN's. The spectrum is of independent electrons on a finer mesh, with the empty bands raised by HSE06's shift. The index is at 633 nm, from ε∞ in a finite field, with that spectrum's dispersion. A defect's absorption can pull a cell's index below √ε∞.", "check_against_measurements": {"summary": "Against measurements on deposited films, at their measured densities, this method's mean error, and its root-mean-square error in a change, were: Young's modulus 15% high and 31% (9 cases, and 4 with no value); index 31% high and 76% (10 cases, and 7 with no value); dielectric constant κ 4% low and 23% (13 cases, and 1 with no value). Over amorphous materials of all sorts, they were 1% high and 2% for 50 bond lengths, and 1% high and 13% for 53 coordination numbers. The index did no better than predicting no change. No formation energy or thermal conductivity was compared.", "properties": {"Young's modulus": {"bar": "missed, with an error in a change of 31%, against a bar of 22% and 143% for predicting no change", "least_change_taken_as_resolved": "37%"}, "dielectric constant κ": {"bar": "missed, with an error in a change of 23%, against a bar of 15% and 40% for predicting no change", "least_change_taken_as_resolved": "27%"}, "mean bond length": {"bar": "missed, with an error in a change of 2.7% among films, against a bar of 2% and 22% for predicting no change", "least_change_taken_as_resolved": "4%"}, "mean coordination number": {"bar": "missed, with an error in a change of 13% (15% among films), against a bar of 10% and 69% for predicting no change", "least_change_taken_as_resolved": "17%"}}, "failed": {"refractive index": "an error in a change of 76%, against a bar of 3.5% and 18% for predicting no change"}}, "atoms_in_the_cell": {"H": 32, "N": 38, "Si": 53}, "density_g_per_cm3": 2.597, "youngs_modulus_gpa": 160.007, "mean_coordination": 3.604, "mean_bond_length_angstrom": 1.873, "formation_energy_ev_per_atom": -0.493, "pressure_gpa": 4.655, "static_dielectric_constant": 9.409, "refractive_index": 2.506, "bulk_modulus_gpa": 113.996, "shear_modulus_gpa": 63.191, "electronic_dielectric_constant": 5.817, "hse06_gap_between_levels_at_gamma_ev": 1.592, "failures": [], "structure_from_the_learned_potential": {"cubic_cell_side_angstrom": 10.949, "positions_angstrom": {"H": [[6.635, 10.568, 4.243], [7.645, 1.617, 5.814], [9.42, 9.423, 2.08], [9.422, 4.985, 3.611], [0.1, 0.458, 8.891], [8.508, 10.841, 0.584], [8.518, 10.351, 9.131], [7.126, 0.758, 10.477], [7.407, 10.261, 5.932], [0.131, 2.514, 9.236], [5.462, 1.455, 4.777], [1.744, 3.869, 8.8], [2.518, 9.602, 0.034], [8.502, 1.57, 3.916], [0.073, 4.862, 9.932], [6.242, 1.296, 2.824], [0.669, 8.925, 0.992], [5.112, 3.955, 5.635], [5.79, 3.6, 3.619], [7.858, 2.206, 1.326], [7.891, 3.986, 6.812], [7.27, 1.205, 8.243], [9.439, 2.685, 6.841], [10.716, 10.519, 10.777], [2.195, 0.645, 0.254], [0.575, 3.16, 0.647], [3.185, 7.618, 7.372], [2.171, 10.242, 9.332], [6.618, 9.715, 10.277], [2.164, 1.08, 8.533], [9.255, 8.805, 10.594], [10.511, 5.092, 0.714]], "N": [[2.533, 0.852, 5.06], [3.88, 10.132, 7.064], [2.847, 8.315, 2.393], [4.155, 10.661, 3.158], [9.133, 6.61, 9.311], [6.081, 3.081, 10.337], [5.362, 8.37, 3.903], [2.9, 2.035, 2.316], [9.315, 6.839, 2.092], [3.633, 2.533, 7.177], [0.251, 8.358, 3.503], [4.702, 8.384, 0.365], [3.368, 2.626, 10.204], [8.188, 8.455, 4.079], [2.761, 4.785, 1.953], [7.231, 7.436, 0.348], [1.06, 2.794, 6.483], [9.334, 8.925, 6.538], [2.992, 3.638, 4.62], [0.73, 4.078, 3.075], [6.664, 7.849, 6.43], [7.928, 4.764, 0.77], [8.822, 3.712, 9.377], [0.551, 7.366, 6.146], [2.611, 8.977, 4.908], [4.929, 0.828, 8.948], [4.628, 6.068, 4.956], [10.732, 5.035, 7.542], [8.862, 6.293, 5.886], [4.839, 0.863, 0.723], [2.537, 5.261, 6.794], [1.056, 10.03, 6.912], [1.403, 10.781, 2.609], [6.668, 5.516, 9.324], [6.588, 9.822, 1.917], [0.092, 8.683, 8.787], [6.74, 5.967, 2.919], [1.997, 6.251, 4.154]], "Si": [[10.872, 0.769, 2.497], [1.303, 9.1, 2.295], [3.457, 5.44, 0.521], [7.756, 6.297, 1.536], [4.541, 3.917, 10.176], [6.358, 8.575, 8.009], [7.684, 5.001, 5.748], [7.382, 4.194, 10.198], [10.526, 5.937, 6.097], [5.82, 1.361, 10.34], [6.203, 1.442, 6.057], [5.327, 5.197, 8.265], [3.179, 6.115, 8.159], [5.437, 10.833, 7.567], [10.197, 7.813, 10.023], [10.781, 3.017, 1.931], [5.264, 6.702, 3.425], [6.314, 8.884, 0.495], [8.642, 0.617, 8.276], [2.5, 10.298, 6.013], [9.891, 5.063, 9.036], [5.217, 3.282, 6.937], [5.493, 0.225, 2.167], [2.494, 3.504, 2.997], [4.043, 7.323, 1.559], [3.328, 8.586, 10.285], [4.048, 8.736, 8.099], [9.683, 0.817, 4.454], [10.432, 2.569, 5.749], [10.923, 8.659, 7.057], [5.844, 6.294, 6.212], [3.462, 1.726, 8.691], [8.246, 7.875, 5.734], [9.681, 2.193, 9.58], [1.285, 4.203, 7.456], [0.905, 10.215, 8.644], [1.363, 7.756, 4.693], [9.531, 8.28, 2.997], [3.086, 5.314, 5.147], [8.422, 3.474, 1.874], [1.441, 5.73, 2.588], [7.085, 4.34, 3.598], [9.8, 0.565, 0.443], [10.527, 4.424, 4.407], [2.024, 6.591, 10.068], [8.828, 10.54, 6.211], [6.767, 9.288, 3.56], [3.819, 9.057, 3.663], [3.265, 1.564, 0.643], [2.736, 0.63, 3.336], [2.584, 2.4, 5.809], [10.726, 6.514, 1.065], [7.454, 7.033, 9.598]]}}, "structure_relaxed_by_dft": {"cubic_cell_side_angstrom": 10.949, "positions_angstrom": {"H": [[6.705, 10.611, 4.229], [7.598, 1.531, 5.695], [9.466, 9.417, 2.027], [9.449, 4.917, 3.608], [10.895, 0.459, 8.767], [8.482, 10.877, 0.589], [8.439, 10.348, 9.135], [7.131, 0.763, 10.47], [7.412, 10.227, 5.929], [0.107, 2.498, 9.179], [5.378, 1.368, 4.779], [1.718, 3.875, 8.866], [2.649, 9.672, 0.007], [8.583, 1.659, 3.913], [0.035, 4.836, 9.921], [6.28, 1.3, 2.848], [0.734, 8.858, 0.972], [5.186, 3.901, 5.628], [5.77, 3.613, 3.536], [7.841, 2.204, 1.312], [7.969, 3.956, 6.761], [7.253, 1.244, 8.16], [9.462, 2.658, 6.865], [10.731, 10.514, 10.78], [2.171, 0.64, 0.29], [0.567, 3.181, 0.631], [2.726, 7.823, 7.454], [1.953, 10.339, 9.557], [6.628, 9.719, 10.255], [2.176, 1.035, 8.508], [9.111, 8.882, 10.478], [10.544, 5.111, 0.676]], "N": [[2.526, 0.861, 5.083], [3.86, 10.086, 7.073], [2.913, 8.308, 2.4], [4.169, 10.677, 3.174], [9.09, 6.612, 9.263], [6.043, 3.081, 10.312], [5.406, 8.398, 3.924], [2.907, 2.045, 2.343], [9.391, 6.812, 2.06], [3.674, 2.535, 7.195], [0.283, 8.375, 3.495], [4.729, 8.341, 0.351], [3.354, 2.606, 10.208], [8.23, 8.453, 4.037], [2.777, 4.805, 1.991], [7.25, 7.428, 0.339], [1.095, 2.818, 6.513], [9.352, 8.915, 6.514], [2.999, 3.655, 4.655], [0.739, 4.062, 3.087], [6.704, 7.81, 6.392], [7.922, 4.752, 0.76], [8.793, 3.698, 9.373], [0.55, 7.36, 6.138], [2.606, 8.997, 4.898], [4.92, 0.789, 8.957], [4.646, 6.083, 4.965], [10.735, 5.041, 7.544], [8.886, 6.268, 5.826], [4.839, 0.888, 0.744], [2.571, 5.3, 6.853], [1.048, 10.029, 6.939], [1.42, 10.775, 2.612], [6.624, 5.505, 9.324], [6.588, 9.829, 1.905], [0.05, 8.678, 8.8], [6.796, 5.98, 2.937], [1.994, 6.252, 4.169]], "Si": [[10.888, 0.754, 2.485], [1.361, 9.084, 2.28], [3.514, 5.422, 0.559], [7.81, 6.297, 1.526], [4.501, 3.932, 10.158], [6.304, 8.516, 7.954], [7.696, 4.972, 5.719], [7.347, 4.19, 10.181], [10.544, 5.925, 6.09], [5.809, 1.36, 10.336], [6.173, 1.374, 6.031], [5.294, 5.185, 8.242], [3.161, 6.223, 8.259], [5.399, 10.777, 7.571], [10.082, 7.861, 10.027], [10.788, 3.014, 1.919], [5.317, 6.723, 3.458], [6.328, 8.88, 0.478], [8.598, 0.6, 8.269], [2.495, 10.294, 6.037], [9.86, 5.064, 9.025], [5.299, 3.244, 6.951], [5.508, 0.246, 2.18], [2.519, 3.523, 3.025], [4.108, 7.296, 1.575], [3.33, 8.546, 10.288], [3.939, 8.61, 8.077], [9.722, 0.843, 4.465], [10.477, 2.57, 5.795], [10.93, 8.645, 7.071], [5.871, 6.249, 6.244], [3.461, 1.706, 8.691], [8.278, 7.861, 5.692], [9.66, 2.188, 9.552], [1.316, 4.233, 7.506], [0.822, 10.238, 8.67], [1.372, 7.766, 4.693], [9.575, 8.265, 2.95], [3.098, 5.338, 5.188], [8.419, 3.468, 1.852], [1.437, 5.745, 2.589], [7.082, 4.33, 3.577], [9.796, 0.564, 0.422], [10.553, 4.394, 4.417], [1.979, 6.55, 10.2], [8.825, 10.526, 6.206], [6.811, 9.312, 3.552], [3.85, 9.07, 3.681], [3.251, 1.562, 0.658], [2.746, 0.637, 3.361], [2.62, 2.414, 5.838], [10.803, 6.542, 0.942], [7.41, 7.014, 9.57]]}}, "run_times": ["melt and quenches on learned NEPs in LAMMPS, and an anneal on PET-MAD-S 1.6, 6 runs (122 to 123 atoms): 3,406 to 6,017 s each on 4 vCPUs (AMD EPYC, Intel Xeon).", "r²SCAN+rVV10 relaxation in VASP, 6 runs (122 to 123 atoms): 506 to 2,365 s each on 16 vCPUs (AMD EPYC, Intel Xeon).", "r²SCAN response to a field in VASP, 4 runs (122 to 123 atoms): 752 to 1,958 s each on 16 vCPUs (AMD EPYC, Intel Xeon).", "r²SCAN+rVV10 force constants in VASP, 4 runs (122 to 123 atoms): 385 to 659 s each on 16 vCPUs (AMD EPYC, Intel Xeon).", "r²SCAN+rVV10 elastic constants in VASP, 6 runs (122 to 123 atoms): 673 to 1,348 s each on 16 vCPUs (AMD EPYC, Intel Xeon).", "HSE06 levels in VASP, 4 runs (122 to 123 atoms): 113 to 219 s each on 16 vCPUs (AMD EPYC, Intel Xeon).", "r²SCAN optical spectrum in VASP, 4 runs (122 to 123 atoms): 390 to 584 s each on 16 vCPUs (AMD EPYC, Intel Xeon)."]}